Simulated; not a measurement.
{"formula": "Nd2Te3", "space_group": "Pnma", "property": "the gap in a hybrid whose share of exact exchange follows the crystal's screening", "method": {"name": "a dielectric-dependent hybrid, starting from the crystal as relaxed in r²SCAN+rVV10", "program": "dft", "run_in": "DD-r²SCANH", "in_general": "DD-r²SCANH is r²SCAN with a share 1/ε∞ of exact exchange at every range. Elements beyond Ni bring spin–orbit coupling, except beside some lanthanides. Zero-point motion, narrowing wide gaps by up to 1 eV, is omitted. Allowing for both, over 39 solids (Riemelmoser et al., 2026, Nat. Commun. 17, 8323) its mean error was 0.1 eV for gaps under 4.5 eV and 0.4 above. HSE06 rivals it only below 2 eV. The DFT code gives the permittivity and the levels, and our own scripts find the band edges among them.", "caveats": ["This hybrid has no fitted number, but its authors chose r²SCAN as its base by agreement with measured band gaps, and this crystal may have been among those compared.", "Our PAW files hold the 4f electrons of Nd in the core, as those of a trivalent ion, so its 4f moments and levels are left out unless a method treats that shell by name."]}, "notes": ["The 4f electrons of Nd are held in the core, so this is the gap between the other bands, and any 4f level inside it is missed. The hybrid's stated error wasn't measured on such crystals.", "The DFT code can't include spin–orbit coupling with that core, and with Te present the coupling may narrow the gap, by anything from next to nothing to some tenths of an eV or more."], "structure": {"cell": {"a": 12.294, "b": 4.411, "c": 11.982}, "sites": [["Nd", "4c", 0.0166, 0.25, 0.1874], ["Nd", "4c", 0.1961, 0.25, 0.4985], ["Te", "4c", 0.1193, 0.25, 0.9428], ["Te", "4c", 0.2748, 0.25, 0.1982], ["Te", "4c", 0.4569, 0.25, 0.8764]], "relaxed_in": "r²SCAN+rVV10", "starting_structure": "a measured one from the Crystallography Open Database"}, "values": {"band_gap_by_DD-r²SCANH_in_eV": 0.49, "excess_of_the_least_direct_gap_over_the_band_gap_by_DD-r²SCANH_in_eV": 0, "electronic_permittivity_by_r²SCAN": 11.49}, "notes_on_the_results": {"notes": ["The DFT code calculated the crystal as relaxed in r²SCAN+rVV10, with no atom moved, in the dielectric-dependent hybrid DD-r²SCANH, which here is r²SCAN with 8.7% exact exchange at every range.", "That share is the inverse of the electronic permittivity, which by perturbation theory in r²SCAN is 11.5, the mean of the principal values 11.3, 11.4 and 11.7.", "Band gap in DD-r²SCANH, without spin–orbit coupling: 0.49 eV, direct, at Γ."]}, "run_times": {"this_calculation": ["r²SCAN DFPT permittivity and Born charges with their ground state (20 atoms, 72 k-points, 256-point k-mesh for the field's response in a reduced basis): 26 min on 16 vCPUs (Intel Xeon).", "r²SCAN-based global hybrid single point (20 atoms, 20 k-points): 2.7 min on 32 vCPUs (AMD EPYC).", "r²SCAN-based global hybrid single point with band energies, 2 runs (20 atoms, 20 k-points): 3.6 min (bands at 2 k-points) and 5.1 min (bands at 5 k-points) on 32 vCPUs (AMD EPYC).", "Together these used 13 vCPU-hours."]}}